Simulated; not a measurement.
{"formula": "In2TeS5", "space_group": "P1", "property": "electronic permittivity and Born charges", "method": {"name": "HSE06 perturbation theory, with the ions held, on the structure from r²SCAN+rVV10", "program": "dft", "known_error": "In our tests of HSE06 on 19 crystals without moments, the electronic permittivity was typically 2% from the measured one, and at worst 35% too low."}, "notes": ["The indices and the reflectance, at normal incidence, hold well below the gap and above the vibrations, and the polarisability is by Clausius and Mossotti's relation. A single permittivity is a mean over directions, and the single index and the reflectance follow from the mean electronic permittivity. The principal indices are listed lowest first, and the birefringence is their spread.", "Tensors have x along a and y in the plane of a and b, and a Born tensor is that of the atom at its site's listed position, with a row for each direction of the field. An element's sites are numbered in the structure's order.", "The structure's stability wasn't tested in HSE06.", "The values leave out spin–orbit coupling.", "The remaining notes are on the crystal's structure and ground state.", "The gap in r²SCAN+rVV10 is typically 20 to 30% too narrow, by our tests."], "values": {"electronic_permittivity": 5.93, "refractive_index": 2.43, "principal_refractive_indices": [2.15, 2.49, 2.638], "birefringence": 0.488, "reflectance_below_the_gap": 0.174, "electronic_polarisability_Å3_per_formula_unit": 32.8, "electronic_permittivity_tensor": [[5.44, -0.66, -0.45], [-0.66, 5.67, -0.59], [-0.45, -0.59, 6.67]], "born_charges_e": [{"site": "In1", "mean": 3.18, "tensor": [[3.38, -0.17, -0.64], [-1.07, 3.64, 0.09], [-1.19, 0.49, 2.53]]}, {"site": "In2", "mean": 3.09, "tensor": [[3.34, -0.12, -0.24], [0.57, 2.72, -0.82], [-0.47, -1.49, 3.21]]}, {"site": "Te", "mean": 3.59, "tensor": [[2.17, -0.86, -0.64], [-0.73, 2.7, -0.9], [-0.18, -0.53, 5.89]]}, {"site": "S1", "mean": -1.7, "tensor": [[-1.33, 0.42, 0.17], [0.97, -1.39, 0.04], [0.02, 0.18, -2.38]]}, {"site": "S2", "mean": -2.36, "tensor": [[-1.89, 0.3, 1.03], [0.47, -1.34, 0.58], [0.82, 0.16, -3.84]]}, {"site": "S3", "mean": -1.67, "tensor": [[-1.34, 0.34, 0.31], [-0.2, -2.23, 0.49], [0.39, 0.83, -1.44]]}, {"site": "S4", "mean": -2.01, "tensor": [[-2.95, -0.08, -0.57], [-0.07, -1.79, 0.28], [-0.63, 0.18, -1.28]]}, {"site": "S5", "mean": -2.13, "tensor": [[-1.38, 0.16, 0.61], [0.06, -2.3, 0.24], [1.24, 0.19, -2.7]]}]}, "structure": {"cell": {"a": 6.708, "b": 6.809, "c": 6.78, "alpha": 112.81, "beta": 98.18, "gamma": 120.93}, "sites": [["In", "1a", 0, 0, 0], ["In", "1a", 0.2799, 0.6276, 0.8817], ["Te", "1a", 0.0025, 0.5732, 0.2922], ["S", "1a", 0.2342, 0.4301, 0.4095], ["S", "1a", 0.239, 0.9212, 0.7754], ["S", "1a", 0.3258, 0.9517, 0.2963], ["S", "1a", 0.6328, 0.6148, 0.9713], ["S", "1a", 0.8805, 0.2384, 0.8499]], "relaxed_in": "r²SCAN+rVV10", "starting_structure": "a calculated one from the Alexandria database"}, "ground_state": {"method": "r²SCAN+rVV10", "program": "dft", "energy_above_hull_meV_per_atom": 114, "magnetic_order": "none"}, "run_times": {"this_property": ["HSE06 single point (8 atoms, 3×3×3 k-mesh): 15 s on 16 vCPUs (AMD EPYC).", "HSE06 DFPT permittivity and Born charges with their ground state (8 atoms, 3×3×3 k-mesh, 4×4×4 k-mesh for the field's response in a reduced basis, 8×8×8 k-mesh for the sum of the electric susceptibility, 2×2×2 k-mesh for the exact exchange in that response): 22 min on 16 vCPUs (AMD EPYC).", "Together these used 5.9 vCPU-hours."]}}